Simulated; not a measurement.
{"formula": "K2NaAcBr6", "space_group": "P2_1/c", "property": "relaxed structure and formation energy", "method": {"name": "r²SCAN+rVV10", "program": "dft", "known_error": "On compounds with a large volume per atom in our tests, it missed measured formation enthalpies by 0.06 eV per atom and volumes by 1.7% on average."}, "notes": ["A learned potential took the relaxation's first steps, and DFT finished it. No distortion of lower symmetry was looked for, except any that an order of spins or orbitals brings, so the crystal may be unstable against one.", "The values with spin–orbit coupling rest on a further run, with no atom moved. All the others leave it out.", "The hull is built from a list of measured and predicted phases of these elements, in the same method. Most of those were relaxed by a learned potential and then loosely by DFT, which in a few left the potential's cell as it was.", "A label such as Br1 counts that element's sites, in the structure's order.", "The formation energy is relative to bcc K, bcc Na, fcc Ac and solid Br₂.", "Our list of phases has no other structure of this formula, so none was compared.", "Actinium has no stable isotope, so this crystal is radioactive.", "The gap of a halide in r²SCAN+rVV10 is typically 25 to 35% too narrow, by our tests.", "With spin–orbit coupling a gap in r²SCAN+rVV10 is usually too narrow, so it needn't be nearer the real one than the gap without."], "values": {"formation_energy_eV_per_atom": -2.069, "energy_above_hull_meV_per_atom": 56, "cohesive_energy_eV_per_atom": 3.64, "band_gap_eV": 5.22, "gap_is_direct": true, "least_direct_gap_eV": 5.22, "density_g_per_cm3": 3.87, "volume_Å3_per_atom": 34.65, "magnetic_order": "none", "formation_energy_with_spin_orbit_eV_per_atom": -2.065, "band_gap_with_spin_orbit_eV": 5.08, "least_direct_gap_with_spin_orbit_eV": 5.08, "dimensions_of_bonding": 3, "is_polar": false, "nearest_neighbours_Å": {"Na–Br": 2.93, "Ac–Br": 3.02, "K–Br": 3.26}, "neighbours": {"K": "8 Br at 3.26 to 4.09 Å [1 more Br at 4.65 Å]", "Na": "6 Br (2 at 2.93 and 4 at 2.94 Å) [NaBr₆ octahedron, angles 87 to 93°]", "Ac": "6 Br (4 at 3.02 and 2 at 3.03 Å) [AcBr₆ octahedron]", "Br1": "1 Na at 2.94 Å, 1 Ac at 3.03 Å and 3 K (1 at 3.28, 1 at 3.49 and 1 at 3.80 Å)", "Br2": "1 Na at 2.93 Å, 1 Ac at 3.02 Å and 3 K (1 at 3.29, 1 at 3.46 and 1 at 4.09 Å)", "Br3": "1 Na at 2.94 Å, 1 Ac at 3.02 Å and 2 K at 3.26 and 3.27 Å"}, "lowest_mixture_of_other_formulas": [{"formula": "K2AcBr5", "space_group": "Pnma", "share_of_atoms": 0.8, "formation_energy_eV_per_atom": -2.205, "structure_is_by_analogy": true}, {"formula": "NaBr", "space_group": "Fm-3m", "share_of_atoms": 0.2, "formation_energy_eV_per_atom": -1.8, "structure_is_from": "the Materials Project"}], "energy_above_that_mixture_meV_per_atom": 56}, "structure": {"cell": {"a": 7.571, "b": 8.243, "c": 13.193, "beta": 122.69}, "sites": [["K", "4e", 0.2061, 0.0917, 0.7435], ["Na", "2a", 0, 0, 0], ["Ac", "2d", 0.5, 0, 0.5], ["Br", "4e", 0.1126, 0.1912, 0.4373], ["Br", "4e", 0.2508, 0.6882, 0.4337], ["Br", "4e", 0.3767, 0.0444, 0.2424]], "relaxed_in": "r²SCAN+rVV10", "before_relaxation": {"source": "a calculated one from the Alexandria database", "space_group": "P2_1/c", "cell": {"a": 7.925, "b": 8.365, "c": 13.558, "beta": 123.52}, "sites": [["K", "4e", 0.2108, 0.0797, 0.7415], ["Na", "2a", 0, 0, 0], ["Ac", "2d", 0.5, 0, 0.5], ["Br", "4e", 0.1309, 0.1967, 0.4378], ["Br", "4e", 0.2402, 0.6999, 0.4318], ["Br", "4e", 0.3775, 0.0469, 0.2465]]}}, "notes_on_the_results": {"notes": ["Through its 6 Br, Na shares corners with 6 Ac. Through its 6 Br, Ac shares corners with 6 Na. That count leaves out K.", "No moments survive from a start with parallel spins.", "The band gap is direct, at Γ."]}, "run_times": {"relaxation_and_ground_state": ["The learned potential PET-MAD, first guess at the structure, which DFT may not use (20 atoms): 17 s on 4 vCPUs (AMD EPYC).", "r²SCAN+rVV10 single point, 2 runs (20 atoms): 35 s (60 k-points) and 57 s (18 k-points, spin-polarised) on 16 vCPUs (Intel Xeon).", "r²SCAN+rVV10 single point (20 atoms, 12 k-points): 62 s on 4 vCPUs (Intel Xeon).", "r²SCAN+rVV10 relaxation (20 atoms, 18 k-points, 9 steps): 2.7 min on 16 vCPUs (Intel Xeon).", "r²SCAN+rVV10 single point with band energies, 2 runs (20 atoms, 18 k-points): 12 s (bands at 5 k-points) and 58 s (bands at 68 k-points) on 16 vCPUs.", "r²SCAN+rVV10+SOC single point with band energies, 2 runs (20 atoms, 12 k-points): 2.4 min (bands at 12 k-points) and 15 min (with a search for the band edges over many further k-points) on 16 vCPUs (Intel Xeon).", "Together these used 6.1 vCPU-hours."]}}